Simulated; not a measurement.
{"formula": "ZnTiO3", "space_group": "R3c", "property": "point defect", "of": {"defect": "Ti on Zn's site"}, "method": {"name": "r²SCAN supercell at one k-point, searched from several starting structures in PBEsol, relaxed in VASP, given its energies by single points in our DFT code, corrected for its size, and set against HSE06's band edges", "program": "VASP 6.6.1 for the supercells' structures, with our DFT code for their energies, our DFT code for the band edges and the permittivity, and pydefect 0.10.1 for the correction", "known_error": "This sort of defect wasn't checked systematically, but donors' levels deeper than 0.1 eV were 0.4 eV from measured ones on average, and anion vacancies' 0.6 eV; formation energies were 0.5 eV off for Schottky and Frenkel pairs, nearly all in halides, and a like calculation of neutral oxygen vacancies was 0.8 eV off. All those tests but the oxygen vacancies' had VASP's energies for the supercells, and not our DFT code's. The cells weren't relaxed again in our DFT code, which would usually change the energies only slightly. A capture's relaxation and emission peak are more sensitive to that."}, "notes": ["Charges from +2 to −2 were calculated, in a supercell of 80 atoms whose images lie 10.2 Å apart. There, at one mean-value k-point, away from Γ, VASP relaxed 18 defect structures with PBEsol, and then, with r²SCAN, the best at each charge that the defect held. A relaxation stops, often at its first step in the second functional, once it is predicted to gain under 4 meV more in the first or 8 meV in the second, and that gain is counted. One that runs out of steps may have up to 50 meV left. The size correction (after Kumagai and Oba) uses a static permittivity of 28 to 37 by axis.", "Where Ti has a partly filled d or f shell, its levels are less sure, since r²SCAN misplaces such a shell.", "Each charge's spin was chosen in PBEsol, at a k-point that splits degenerate levels, so a higher one may be the true one. Only the nearest neighbours are listed, so longer bonds may be left out. In such a compound of Ti, HSE06's gap may be too wide as well as too narrow, and the levels' depths err with it. The edges' error also passes into the formation energies of charged states, and of those with a shallow or localised carrier.", "The remaining notes are on the crystal's structure and ground state.", "A real form can lie above another if it is made at high pressure or temperature. DFT can also misrank two forms, as r²SCAN puts rutile above anatase, and hcp Co above bcc.", "In a wide-gap oxide of Ti, V, Nb, Ta, Mo or W, the gap in r²SCAN is typically 0 to 15% below the measured edge of absorption, by our tests."], "caution": "Some of these results are doubtful; see the notes after them.", "values": {"host_band_gap_eV": 4.57, "stable_charges": [2, 1], "further_charges_may_be_stable": true, "transition_levels": [{"charges": "+2/+1", "above_valence_band_eV": 3.56, "below_conduction_band_eV": 1.0}], "formation_energy_with_fermi_level_at_valence_band_top_eV": {"+2": -6.37, "+1": -2.81}, "formation_energy_with_fermi_level_in_mid_gap_eV": -1.8, "growth_for_these_energies": {"favours_the_defect": "most", "chemical_potentials_from_elements_at_0_K_eV": {"Ti": -3.5, "Zn": 0.0}, "in_equilibrium_with": ["the phases into which the crystal would decompose, in its place", "elemental Zn", "solid Zn₂Ti₃O₈ from the Materials Project"]}, "opposite_growth": {"chemical_potentials_from_elements_at_0_K_eV": {"Ti": -7.85, "Zn": -2.17}, "in_equilibrium_with": ["the phases into which the crystal would decompose, in its place", "O₂ gas at 1000 K and 1 bar", "solid ZnO from the Materials Project"], "adds_to_formation_energy_eV": 2.17}, "unpaired_electrons": {"+2": 0, "+1": 1}, "capture_of_a_carrier": {"charge_before": 1, "captures": "hole", "zero_phonon_line_eV": 3.56, "relaxation_energy_eV": 0.57, "mean_phonon_energy_meV": 80, "huang_rhys_factor": 7.1, "classical_barrier_to_nonradiative_capture_eV": 3.95, "emission_peak_if_radiative_eV": 3.0, "emission_width_at_300_K_eV": 0.52}}, "structure": {"cell": {"a": 5.083, "c": 13.752}, "sites": [["Zn", "6a", 0, 0, 0], ["Ti", "6a", 0, 0, 0.2204], ["O", "18b", 0.0429, 0.3434, 0.2829]], "relaxed_in": "r²SCAN", "starting_structure": "a calculated one from the Materials Project"}, "ground_state": {"method": "r²SCAN", "program": "our DFT code", "energy_above_hull_meV_per_atom": 35, "magnetic_order": "none"}, "notes_on_the_results": {"notes": ["Aligned by the mean electrostatic potential, HSE06's valence-band top lies 0.78 eV below r²SCAN's, and its conduction-band bottom 0.54 eV above r²SCAN's, whose gap is 3.25 eV with the supercell's settings. Unless it is said below, a deep level stays put while those edges move, so its depth changes by that edge's shift.", "The formation energies and levels are from single points in our DFT code with r²SCAN, at the same k-point, on the structures that VASP relaxed: the perfect cell's and the defect's at charges of +2, +1, 0, −1 and −2. The elements' energies are our DFT code's too, as the chemical potentials are. The structures, the spins, the orbitals that decide which states count and the relaxation that follows a capture are VASP's. So are r²SCAN's own gap and band edges above.", "At a charge of +2, it has 6 O at 1.89 to 2.08 Å, where Zn had 6 O at 2.01 to 2.24 Å. At a charge of +1, with one unpaired electron and 45% of the atoms' spin on one Ti, it has 6 O at 1.95 to 2.08 Å, where Zn had 6 O at 2.01 to 2.24 Å. At a charge of −1, with three unpaired electrons and 46% of the atoms' spin on three Ti, it has 6 O at 1.99 to 2.09 Å, where Zn had 6 O at 2.01 to 2.24 Å. At a charge of −2, with two unpaired electrons and 81% of the atoms' spin on eight Ti, it has 6 O at 2.01 to 2.08 Å, where Zn had 6 O at 2.01 to 2.24 Å, and lies 0.3 Å off the site.", "These energies put the crystal 35 meV per atom above its competing phases of other formulas, so it is taken as level with them, which narrows the chemical potentials' range or fixes them.", "At a charge of +1 the defect can capture a hole from the valence-band top, which frees 3.56 eV. The atoms then move, by 0.9 amu^½ Å in mass-weighted distance, and give 0.57 eV to phonons, so the emission peaks at 3.00 eV. Of that relaxation, 0.33 eV is the correction for the cell's size, mostly for the ions' polarisation beyond it. The motion and its forces are only those within the cell. By the forces that set off that motion, the phonons' mean energy is 80 meV, and so the Huang–Rhys factor is 7.1. That makes the band 0.50 eV wide at half its height in the cold, and 0.52 eV at 300 K. The two states' parabolas cross 4.0 eV up, which is the classical barrier to capture without light. Any error in HSE06's gap passes into these energies. Stiff modes rule the phonons' mean energy, so the Huang–Rhys factor is a lower bound. In our tests in GaN, this method's emission peaks were 0.15 to 0.9 eV too low.", "At a charge of −1, but for the move of the conduction-band bottom to HSE06's, electrons are bound hardly more deeply than in the perfect crystal, if at all, and may lie on the host. So that charge isn't counted. Whether a charge more negative than +1 is stable isn't known, since that turns on an energy that this method can't give.", "These numbers aren't settled, and are only for information. With the Fermi level at the valence-band top, the formation energy came out at 1.13 eV at a charge of 0, 4.89 eV at −1 and 9.06 eV at −2. Counted from the valence-band top, the runs put the level (+1/−1) at 3.85 eV and the level (−1/−2) at 4.17 eV.", "O₂ is taken as no richer than at 1000 K and 1 bar, and all else is at 0 K. With the Fermi level less than 3.19 eV above the valence-band top its energy is below zero, so it would form until it had pushed the Fermi level back.", "The remaining notes are on the crystal's structure and ground state.", "Another structure of this formula, one from the Materials Project in space group R-3, lies 26 meV per atom below the crystal."]}, "run_times": {"this_property": ["Our DFT code, r²SCAN single point, 7 runs: from 6 s (10 atoms, 108 k-points) to 52 s (80 atoms, 1 k-point, spin-polarised, charged cell) on 4 vCPUs (Intel Xeon), summing to 3.7 min.", "Our DFT code, HSE06 single point with band energies (10 atoms, 4×4×4 k-mesh, bands at 2 k-points): 19 s on 16 vCPUs (AMD EPYC).", "Our DFT code, r²SCAN single point with band energies (10 atoms, 6×6×6 k-mesh, bands at 4 k-points): 11 s on 4 vCPUs (AMD EPYC).", "Our DFT code, r²SCAN DFPT Γ-point phonons, permittivity and Born charges with their ground state (10 atoms, 108 k-points, further k-points of its own for the field's response): 24 s on 4 vCPUs (AMD EPYC 9R45).", "pydefect, finite-size charge corrections, 18 runs: 2 to 3 s each on 4 vCPUs (AMD EPYC), summing to 39 s.", "Its runs, timed or not, include those on the perfect crystal, and any on an element, but not those behind its hull of competing phases."]}}